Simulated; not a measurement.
{"formula": "Ba2HoTaO6", "space_group": "Fm-3m", "property": "refractive index and optical absorption", "method": {"name": "r²SCAN by independent particles, moved to HSE06's gap, without excitons, local fields, phonons or spin–orbit coupling", "program": "our DFT code"}, "notes": ["The 4f electrons of Ho are held in the core, so every transition from or to them is missing, and the real crystal can absorb light below these onsets.", "The onsets share the error of HSE06's gap. In our tests on 35 oxides of early transition metals to which it gave over 4 eV, HSE06's gap was always wider than the measured one, mostly an edge of absorption, by 1.0 eV on average.", "The remaining notes are on the crystal's structure and ground state.", "Ho is calculated as trivalent, with its 4f electrons held in the core, so their moment and levels are left out. Its PAW file is pslibrary's, regenerated with an added f projector that was set by agreement with VASP.", "The gap in r²SCAN is usually too narrow, but the 4f levels that are left out, above all Pr's and Tb's, can really lie inside a wide gap, and make the real one narrower still.", "With spin–orbit coupling a gap in r²SCAN is usually too narrow, so it needn't be nearer the real one than the gap without.", "The ground state's values with spin–orbit coupling are our DFT code's without it, plus the changes that VASP finds in r²SCAN, since our DFT code can't add it with our PAW files that hold 4f electrons in the core."], "caution": "Some of these results are doubtful; see the notes after them.", "values": {"refractive_index_at_long_wavelengths": 2.01, "electronic_permittivity": 4.05, "refractive_index_at_589_nm": 2.05, "abbe_number": 37, "onset_of_direct_absorption_at_1_per_μm_eV": 5.21, "onset_above_band_gap_eV": 0.22, "onset_of_direct_absorption_at_10_per_μm_eV": 5.52, "direct_absorption_at_589_nm_per_μm": 0, "efficiency_of_an_ideal_solar_cell_0.5_μm_thick_by_direct_absorption_percent": 0.0}, "structure": {"cell": {"a": 8.438}, "sites": [["Ba", "8c", 0.25, 0.25, 0.25], ["Ho", "4a", 0, 0, 0], ["Ta", "4b", 0.5, 0.5, 0.5], ["O", "24e", 0.2637, 0, 0]], "relaxed_in": "r²SCAN", "starting_structure": "a calculated one from the Materials Project"}, "ground_state": {"method": "r²SCAN", "program": "our DFT code", "energy_above_hull_meV_per_atom": 0, "magnetic_order_without_4f_moments": "none"}, "notes_on_the_results": {"notes": ["Every transition is moved up by 0.97 eV, which makes the least direct gap 4.98 eV, as in HSE06. That is also its band gap.", "The transition across r²SCAN's least direct gap, at Γ, is forbidden or nearly so: its Kane energy 2|p|²/m is under 0.01 eV. The first transition at that point whose mean Kane energy is 1 eV or more lies 0.21 eV higher.", "Up to 12 eV, the mean ε₂, smoothed, has peaks of 5.6 at 6.9 eV, 5.3 at 8.0 eV and 5.0 at 11.5 eV.", "Spin–orbit coupling, which is left out, narrows the least direct gap by an estimated 0.11 eV, and may move the onsets by as much.", "The remaining notes are on the crystal's structure and ground state.", "The ground state's band edges weren't searched for again with spin–orbit coupling, so its gap with that may be too wide."], "on_the_method": {"known_error": "We have no test with 4f electrons held in the core, and in our tests on 54 other crystals with direct gaps over 1.2 eV, it missed the refractive index measured below the gap by 3% on average."}}, "run_times": {"this_property": ["Our DFT code, HSE06 single point (10 atoms, 4×4×4 k-mesh): 17 s on 16 vCPUs (AMD EPYC).", "Our DFT code, r²SCAN single point with independent-particle optics, 2 runs (10 atoms, 5×5×5 k-mesh): 8 s (1 k-point for the optics, 39 empty bands) and 93 s (52 empty bands) on 4 vCPUs (AMD EPYC).", "Together these used 11 vCPU-minutes."]}}